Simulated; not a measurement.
{"formula": "NaPt2Se3", "space_group": "P6_3mc", "property": "piezoelectric response", "method": {"name": "r²SCAN, from the Berry phases and stresses of strained cells, the Born charges and the vibrations at Γ, at 0 K", "program": "dft", "known_error": "In our tests of r²SCAN on three crystals like wurtzite, d₃₃ was 2 to 20% from the measured one, and a soft crystal's coefficients, or those whose electrons' and atoms' parts largely cancel, can be much further off."}, "notes": ["The coefficients are the independent ones of one domain, in Voigt's notation, with x along a and y in the plane of a and b. e is for a held strain, and d for a free crystal. Both change sign in the inverted crystal.", "The values leave out spin–orbit coupling.", "The remaining notes are on the crystal's structure and ground state.", "The gap in r²SCAN is typically 20 to 30% too narrow, by our tests.", "With spin–orbit coupling a gap in r²SCAN is usually too narrow, so it needn't be nearer the real one than the gap without."], "caution": "Some of these results are doubtful; see the notes after them.", "structure": {"cell": {"a": 7.418, "c": 11.555}, "sites": [["Na", "2a", 0, 0, 0], ["Na", "2b", "1/3", "2/3", 0.1216], ["Pt", "2b", "1/3", "2/3", 0.8066], ["Pt", "6c", 0.1659, 0.8341, 0.314], ["Se", "6c", 0.16, 0.84, 0.7034], ["Se", "6c", 0.4988, 0.5012, 0.4194]], "relaxed_in": "r²SCAN", "starting_structure": "a calculated one from the Materials Project"}, "values": {"largest_longitudinal_e_C_per_m2": 0.04, "largest_longitudinal_d_pC_per_N": 2.5, "largest_shear_d_pC_per_N": 6.8, "size_of_hydrostatic_d_pC_per_N": 0.8, "largest_longitudinal_g_mV_m_per_N": 19.7, "largest_thickness_coupling_k2_percent": 0.0, "largest_shear_thickness_coupling_k2_percent": 0.3, "largest_clamped_film_e31f_C_per_m2": 0.08, "largest_harvesting_figure_GPa": 0.05, "e_C_per_m2": {"e15": -0.06, "e31": 0.02, "e33": 0.03}, "d_pC_per_N": {"d15": -6.8, "d31": 0.0, "d33": 0.8}, "elastic_constants_GPa": {"C11": 96.1, "C12": 35.7, "C13": 21.1, "C33": 34.1, "C44": 8.9}}, "ground_state": {"method": "r²SCAN", "program": "dft", "energy_above_hull_meV_per_atom": 0, "magnetic_order": "none"}, "notes_on_the_results": {"notes": ["The longitudinal e is largest in size along any direction 59° from c, at −0.04 C/m². Of that, +0.02 comes from the electrons with the atoms held, and −0.06 from the atoms' shifts, to which the vibration at 212 cm⁻¹ (97% Se, by kinetic energy) gives −0.03.", "A plate's most nearly longitudinal thickness vibration has a coupling k² of under 0.1%, however the plate is cut. A shear thickness vibration's k² is up to 0.3%, with the normal along any direction normal to c. Its motion is along (x, y, z) = (0.00, 0.00, 1.00) if the normal lies along x, with an e of 0.06 C/m² in size and a stiffness at zero field of 8.9 GPa. The static permittivity along that normal is 17.1.", "In a film that its substrate holds in the plane, the transverse coefficient e₃₁,f, which is the charge on its faces for a stretch in the plane, is up to 0.08 C/m² in size, with the film's normal along any direction 53° from c. With that normal, e₃₁,f is +0.08 C/m² for a stretch along (x, y, z) = (−0.61, 0.00, 0.80) if the normal lies between x and z, against +0.03 for one across that. Of the +0.08, −0.01 comes from the electrons with the atoms held, and +0.09 from the atoms' shifts. The harvesting figure e₃₁,f²/ε is up to 0.05 GPa, with the normal along any direction 46° from c, where the film's relative permittivity is 12.7.", "In size, the largest longitudinal d is 2.5 pC/N, along any direction 57° from c. The largest voltage coefficient g of a plate with electrodes on its faces, which is d over the free crystal's permittivity, both along its normal, is 19.7 mV m/N, along any direction 52° from c. The largest shear coefficient of any cut is 6.8 pC/N in size, with the field along any direction normal to c, and the shear in a plane that contains the field. The hydrostatic coefficient, which is the polarisation that an equal pressure on all sides gives, is 0.8 pC/N in size. For a field along the polar axis, in whichever sense gives the larger result, the least of the three principal strain coefficients is 0.0 pC/N. That is no further from zero than its error of 0.8 pC/N, so its sign isn't settled.", "No total e here reaches 0.1 C/m², and two programs' values can differ by 0.02 C/m², so e and the figures that follow from it are rough.", "The remaining notes are on the crystal's structure and ground state.", "The ground state's band edges weren't searched for again with spin–orbit coupling, so its gap with that may be too wide."]}, "run_times": {"this_property": ["r²SCAN DFPT Γ-point phonons, permittivity and Born charges with their ground state (24 atoms, 75 k-points, further k-points of its own for the field's response): 6.7 min on 16 vCPUs (Intel Xeon).", "r²SCAN single point with Berry-phase polarisation, 3 runs (24 atoms, 75 k-points): 78 to 79 s each on 4 vCPUs (Intel Xeon), summing to 3.9 min.", "r²SCAN single point with Berry-phase polarisation, 2 runs (24 atoms, 75 k-points): 49 s each on 16 vCPUs (Intel Xeon).", "Together these used 2.5 vCPU-hours."]}}